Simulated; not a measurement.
{"series": "The threading mixed (a+c) dislocation, in its lowest form found, in wurtzite crystals", "what_changes": "the host", "about": "These values are gathered from the members' own records, and the series may have further members that aren't given here. A pair of members is compared in the methods that have both. The methods disagree on it if two put it in opposite orders, each by more than any stated margin, and it's otherwise too close to tell if one is within that margin. Signs are counted likewise. A percentage is null where the mean size is within the margin. Agreement between methods doesn't show that they're right.", "quantities": [{"quantity": "the excess energy in that array, in eV for each Å of line", "methods_and_checks": ["Plane-wave PAW DFT, on periodic arrays of dislocations 1 to 4 nm apart. r²SCAN relaxed the structures, and the other methods are single points. This kind of calculation missed its check against measurements. Only 4 of 11 HSE06 level depths were within a factor of 1.5 (median error 61%), and those of partials in CdTe, ZnSe and GaN, which charge each other in these cells, were 680–850% too deep. r²SCAN matched 9 of 11 imaged forms, no better than guessing, missing AlN's edge and GaN's mixed core. Two spacings in CdTe were 1% and 11% too wide. Energies and bond lengths are unchecked."], "members": [{"member": "AlN", "note": "A core is split or spread over 8 Å, so its parts lie nearer to the other dislocation than its middle does, and its energy depends on this cell more than a compact one's. The lowest form is in two parts, which the subtracted elastic energy takes as one thin line. ", "r²SCAN": 4.32, "HSE06": 4.265, "dielectric-dependent r²SCAN hybrid": 4.455}, {"member": "GaN", "note": "A core is split or spread over 8 Å, so its parts lie nearer to the other dislocation than its middle does, and its energy depends on this cell more than a compact one's. Electron microscopy finds half of these cores as a double 5/6 ring, and the rest split more widely than the lowest form here (Rhode et al., 2015). In r²SCAN our double 5/6 start ended about 0.2 eV/Å above the 5/7 one, which disagrees with that. The lowest form is in two parts, which the subtracted elastic energy takes as one thin line. ", "r²SCAN": 3.749, "HSE06": 3.813, "dielectric-dependent r²SCAN hybrid": 3.921}, {"member": "ZnO", "note": "The lowest form is in two parts, which the subtracted elastic energy takes as one thin line. ", "r²SCAN": 1.624, "HSE06": 1.783, "dielectric-dependent r²SCAN hybrid": 1.777}, {"member": "InN", "note": "In r²SCAN this cell has little or no gap, so its energy and structure may depend on the few k-points along the line, and a hybrid's gap or moments there can be false. The lowest form is in two parts, which the subtracted elastic energy takes as one thin line. ", "r²SCAN": 2.464, "HSE06": 2.619, "LAK": 2.603}], "agreement": {"margin": 0.005, "all methods": {"on_each_member's_sign": {"agree": 4, "disagree": 0}, "on_each_pair's_order": {"agree": 6, "disagree": 0}}, "HSE06 against r²SCAN": {"on_each_member's_sign": {"agree": 4, "disagree": 0}, "on_each_pair's_order": {"agree": 6, "disagree": 0}, "mean_difference": 0.0807, "mean_absolute_difference_as_percent_of_the_mean_size": 3.6, "mean_absolute_difference_in_changes_between_members_as_percent_of_their_mean_size": 7.8}, "dielectric-dependent r²SCAN hybrid against r²SCAN": {"on_each_member's_sign": {"agree": 3, "disagree": 0}, "on_each_pair's_order": {"agree": 3, "disagree": 0}, "mean_difference": 0.153, "mean_absolute_difference_as_percent_of_the_mean_size": 4.7, "mean_absolute_difference_in_changes_between_members_as_percent_of_their_mean_size": 1.4}}}, {"quantity": "how far the array's Kohn–Sham gap lies below the crystal's, in eV", "methods_and_checks": ["Plane-wave PAW DFT, on periodic arrays of dislocations 1 to 4 nm apart. r²SCAN relaxed the structures, and the other methods are single points. This kind of calculation missed its check against measurements. Only 4 of 11 HSE06 level depths were within a factor of 1.5 (median error 61%), and those of partials in CdTe, ZnSe and GaN, which charge each other in these cells, were 680–850% too deep. r²SCAN matched 9 of 11 imaged forms, no better than guessing, missing AlN's edge and GaN's mixed core. Two spacings in CdTe were 1% and 11% too wide. Energies and bond lengths are unchecked."], "members": [{"member": "AlN", "note": "A core is split or spread over 8 Å, so its parts lie nearer to the other dislocation than its middle does, and its energy depends on this cell more than a compact one's. The lowest form is in two parts, which the subtracted elastic energy takes as one thin line. ", "r²SCAN": 1.61, "HSE06": 1.57, "dielectric-dependent r²SCAN hybrid": 1.62}, {"member": "GaN", "note": "A core is split or spread over 8 Å, so its parts lie nearer to the other dislocation than its middle does, and its energy depends on this cell more than a compact one's. Electron microscopy finds half of these cores as a double 5/6 ring, and the rest split more widely than the lowest form here (Rhode et al., 2015). In r²SCAN our double 5/6 start ended about 0.2 eV/Å above the 5/7 one, which disagrees with that. The lowest form is in two parts, which the subtracted elastic energy takes as one thin line. ", "r²SCAN": 0.88, "HSE06": 0.91, "dielectric-dependent r²SCAN hybrid": 0.92}, {"member": "ZnO", "note": "The lowest form is in two parts, which the subtracted elastic energy takes as one thin line. ", "r²SCAN": 0.18, "HSE06": 0.24, "dielectric-dependent r²SCAN hybrid": 0.22}, {"member": "InN", "note": "In r²SCAN this cell has little or no gap, so its energy and structure may depend on the few k-points along the line, and a hybrid's gap or moments there can be false. The lowest form is in two parts, which the subtracted elastic energy takes as one thin line. ", "r²SCAN": 0.05, "HSE06": 0.49, "LAK": 0.23}], "agreement": {"margin": 0.03, "all methods": {"on_each_member's_sign": {"agree": 4, "disagree": 0}, "on_each_pair's_order": {"agree": 5, "disagree": 1}}, "HSE06 against r²SCAN": {"on_each_member's_sign": {"agree": 4, "disagree": 0}, "on_each_pair's_order": {"agree": 5, "disagree": 1}, "mean_difference": 0.122, "mean_absolute_difference_as_percent_of_the_mean_size": 21.0, "mean_absolute_difference_in_changes_between_members_as_percent_of_their_mean_size": 27.3}, "dielectric-dependent r²SCAN hybrid against r²SCAN": {"on_each_member's_sign": {"agree": 3, "disagree": 0}, "on_each_pair's_order": {"agree": 3, "disagree": 0}, "mean_difference": 0.03, "mean_absolute_difference_as_percent_of_the_mean_size": 3.4, "mean_absolute_difference_in_changes_between_members_as_percent_of_their_mean_size": 2.1}}}]}